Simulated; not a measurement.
{"formula": "K2SrCdSb2", "space_group": "Pmc2_1", "property": "band gap", "method": {"name": "HSE06, without phonons or spin–orbit coupling, but for the values that name the coupling", "program": "dft"}, "notes": ["The change that spin–orbit coupling makes to the gap is from HSE06 made self-consistent with it.", "In our tests on 16 gaps under 4 eV, HSE06 with the coupling was 0.2 eV narrower than measured on average, and it can be 1 eV narrower in an ionic crystal."], "values": {"band_gap_eV": 0.9, "gap_type": "direct", "valence_top_at": "Γ", "conduction_bottom_at": "Γ", "least_direct_gap_eV": 0.9, "band_gap_with_spin_orbit_eV": 0.72, "least_direct_gap_with_spin_orbit_eV": 0.72}, "structure": {"cell": {"a": 4.938, "b": 9.835, "c": 8.186}, "sites": [["K", "2a", 0, 0.1617, 0], ["K", "2b", 0.5, 0.0768, 0.3144], ["Sr", "2a", 0, 0.4542, 0.3439], ["Cd", "2b", 0.5, 0.3241, 0.6886], ["Sb", "2a", 0, 0.1841, 0.5908], ["Sb", "2b", 0.5, 0.39, 0.0582]], "relaxed_in": "r²SCAN+rVV10", "starting_structure": "a calculated one from the Materials Project"}, "ground_state": {"method": "r²SCAN+rVV10", "program": "dft", "energy_above_hull_meV_per_atom": 0, "band_gap_eV": 0.71, "band_gap_with_spin_orbit_eV": 0.55, "magnetic_order": "none"}, "notes_on_the_results": {"on_the_method": {"known_error": "In our tests on 27 semiconductors to which it gave under 1 eV, HSE06 missed the measured gap by 0.2 eV on average."}}, "run_times": {"this_property": ["HSE06 single point with band energies (12 atoms, 54 k-points, bands at 1 k-point): 3.0 min on 32 vCPUs (Intel Xeon).", "HSE06 single point (12 atoms, 8 k-points): 54 s on 16 vCPUs (AMD EPYC).", "HSE06+SOC single point (12 atoms, 8 k-points): 5.5 min on 16 vCPUs (AMD EPYC).", "Together these used 3.3 vCPU-hours."]}}